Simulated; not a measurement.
{"formula": "Cu8Zn", "space_group": "I4/mmm", "property": "optical response and colour of a metal", "method": {"name": "r²SCAN", "program": "dft", "known_error": "In our tests on 21 metals, its reflectance near 633 nm missed the measured one by 4 percentage points in the median, but by 19 to 28 in copper, TiN and AuAl₂, and in an earlier test by 38 in VN."}, "notes": ["The spectrum is that of independent particles, without local fields or spin–orbit coupling. The free electrons' damping isn't calculated, but taken as 0.1 eV. The transitions between bands are smeared by 0.1 eV, and their lifetimes, which would smooth peaks and dips, are left out.", "A reflectance is a flat surface's at normal incidence, and the colour is that of its mirror reflection in daylight. They and ε are means over polarisations. The film is free-standing and has that mean ε, and the sunlight is AM1.5G. The sphere is far smaller than the wavelength, and a value for a range is a mean over photon energy.", "r²SCAN puts the filled d bands of Cu too high, so any transitions from them begin too low, in a true metal by some tenths of an eV.", "The lowest plasmon is taken as the first energy at which ε₁ rises through zero with an ε₂ under 2, or under 5 if that zero is sharp. The strongest peak of energy loss can lie far higher. Over 8 eV ε₁ often grazes zero, so the plasmon can be many eV wide, and another zero could have counted. Its energy hasn't been tested against measurement."], "structure": {"cell": {"a": 7.625, "c": 3.606}, "sites": [["Cu", "8h", 0.3322, 0.3322, 0], ["Cu", "8i", 0.3348, 0, 0], ["Zn", "2a", 0, 0, 0]], "relaxed_in": "r²SCAN", "starting_structure": "a calculated one from the Alexandria database"}, "values": {"unscreened_plasma_energy_of_free_electrons_eV": 8.46, "least_unscreened_plasma_energy_over_polarisations_eV": 8.28, "polarisation_of_plasmon_and_onset": "none, as they are those of the mean ε", "lowest_plasmon_eV": 10.39, "interband_onset_eV": null, "reflectance_percent": {"450 nm": 58, "550 nm": 67, "633 nm": 82, "650 nm": 85}, "permittivity_at_633_nm": {"ε1": -12, "ε2": 4.9}, "interband_ε2": {"0.5 eV": 24, "0.75 eV": 8.3, "1 eV": 4.1, "1.25 eV": 2.2, "1.5 eV": 1.5, "2 eV": 4.5, "3 eV": 6.2, "5 eV": 7.3}, "plasmonic_quality_−ε1/ε2_at_633_nm": 2.4, "colour_CIELAB": {"L*": 86, "a*": 4, "b*": 9, "C*": 10}, "sunlight_absorbed_by_an_opaque_piece_percent": 17, "daylight_through_a_10_nm_film_percent": 44, "width_of_hyperbolic_range_eV": 0.0, "absorption_of_a_small_sphere_in_water_um2_per_um3": {"400 to 700 nm": 29, "700 to 1350 nm": 0.69}, "mean_interband_ε2_from_800_to_2500_nm": 6.0}, "ground_state": {"method": "r²SCAN", "program": "dft", "energy_above_hull_meV_per_atom": 0, "magnetic_order": "none"}, "notes_on_the_results": {"notes": ["The free electrons' plasma energy is 8.46 eV (8.3 across c and 8.8 along c). With the transitions between bands, the lowest plasmon lies at 10.39 eV, where the mean ε₁ rises through zero and ε₂, with the free electrons' part, is 1.7.", "Up to 8 eV, the mean ε₂ of the transitions between bands has local peaks of 6.9 at 2.4 eV and 7.3 at 4.9 eV. It is already over 1 at 0.3 eV, the lowest energy that is looked at, so no onset is given. A clear window, in which it stays under 1 just above the plasmon, is looked for only where the plasmon lies under 5 eV.", "The absorption of a small sphere of it in water has no strong, clear peak between 0.5 and 5 eV, but rises to 69 μm² per μm³ by 5 eV. The sphere's plasmon needs ε₁ near −3.5 and a small ε₂."]}, "run_times": {"this_property": ["r²SCAN single point with independent-particle optics (9 atoms, 648 k-points, 120 bands, k·p interpolation between the k-points): 2.2 min on 4 vCPUs (AMD EPYC)."]}}